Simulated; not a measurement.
{"material": "amorphous Zr₇₅Ni₂₅", "nominal_atomic_percent": {"Ni": 25.0, "Zr": 75.0}, "how_its_cells_were_made": "The learned potential PET-MAD-S 1.6 cooled 6 melts of about 100 atoms (starting temperature 1800 to 2100 K) at 14 to 16 K/ps, with its pressure corrected to DFT's, to 45% of their starting temperature, and then to 300 K in a few ps. VASP, in r²SCAN at one k-point, without spin, then relaxed each glass's atoms and volume at 0 K. So fast a quench leaves more disorder than a real glass has, and the composition may really crystallise or unmix.", "cell": "Number 1 of 6. One cell's values scatter about the glass's.", "atoms_in_the_cell": {"Ni": 25, "Zr": 75}, "structure": {"method": "A learned potential's quench, relaxed in r²SCAN by VASP.", "cubic_cell_side_angstrom": 12.566, "positions_angstrom": {"Ni": [[8.56, 3.79, 11.86], [9.49, 4.48, 3.37], [8.2, 8.54, 7.54], [3.01, 10.23, 11.31], [3.95, 2.73, 10.7], [2.33, 12.04, 9.52], [0.72, 9.04, 7.69], [2.99, 3.42, 0.32], [7.76, 4.93, 9.83], [10.63, 11.02, 10.94], [7.56, 1.94, 0.64], [9.47, 0.3, 1.95], [11.32, 12.15, 5.69], [8.99, 8.78, 11.2], [2.94, 6.95, 8.82], [0.07, 5.7, 11.64], [5.32, 1.87, 5.53], [5.44, 9.99, 10.25], [3.75, 8.89, 1.07], [1.0, 2.97, 11.26], [0.38, 4.36, 5.93], [12.21, 10.56, 0.46], [0.4, 6.56, 1.53], [9.35, 1.24, 6.89], [6.78, 12.37, 11.74]], "Zr": [[4.44, 3.8, 2.81], [3.9, 12.4, 6.91], [2.72, 2.38, 5.4], [2.45, 4.71, 7.46], [2.02, 4.99, 3.96], [7.98, 5.91, 7.32], [8.55, 7.85, 2.18], [6.77, 9.48, 0.02], [9.65, 10.62, 0.61], [1.94, 1.61, 2.32], [9.16, 10.44, 3.71], [4.3, 7.69, 11.13], [5.29, 4.81, 11.94], [7.04, 7.87, 9.59], [12.46, 4.23, 8.94], [4.76, 12.52, 10.07], [9.45, 1.09, 4.52], [11.24, 8.07, 11.93], [7.02, 8.53, 5.05], [4.28, 0.27, 3.35], [10.13, 6.18, 9.78], [3.41, 9.79, 5.69], [5.68, 7.15, 1.46], [4.38, 7.04, 4.16], [6.82, 2.46, 10.48], [12.28, 1.14, 9.99], [4.48, 11.33, 0.38], [10.59, 9.12, 8.7], [9.22, 0.83, 11.63], [7.27, 4.46, 1.47], [9.62, 7.66, 5.22], [12.04, 0.66, 0.4], [0.53, 7.36, 9.55], [4.71, 2.51, 8.19], [5.36, 5.25, 9.04], [11.67, 8.88, 2.33], [7.05, 12.13, 1.86], [1.54, 12.23, 4.72], [4.99, 7.43, 7.23], [9.19, 10.83, 6.55], [9.55, 3.13, 8.83], [11.66, 6.5, 6.98], [1.77, 11.07, 1.73], [8.02, 6.51, 12.03], [2.0, 8.41, 3.25], [4.94, 4.6, 5.79], [8.06, 10.79, 9.98], [6.67, 12.09, 5.11], [6.06, 10.22, 7.5], [7.11, 0.41, 8.13], [0.52, 3.94, 1.11], [12.1, 1.88, 6.81], [3.11, 9.63, 8.77], [10.29, 12.38, 8.75], [11.94, 6.24, 3.92], [7.37, 5.47, 4.31], [0.52, 10.55, 10.6], [12.14, 9.47, 5.33], [9.97, 2.71, 1.69], [2.05, 1.84, 8.61], [2.25, 0.73, 11.89], [10.43, 5.66, 1.24], [5.17, 9.93, 3.08], [6.87, 2.29, 3.46], [10.09, 4.11, 5.86], [0.6, 11.57, 7.6], [7.35, 2.96, 6.65], [12.18, 2.77, 3.93], [2.99, 5.97, 1.09], [4.99, 1.77, 0.56], [2.43, 5.06, 10.72], [1.53, 8.3, 12.51], [1.92, 7.28, 6.15], [11.64, 12.05, 3.11], [10.95, 3.59, 11.5]]}}, "density": {"method": "The volume that VASP's r²SCAN gave after the learned potential's quench.", "known_error": "Against 31 measured amorphous metals it was 3% high on average, and its root-mean-square error in a change was 9%.", "g_per_cm3": 6.95}, "resistivity": {"method": "Calculated by the Kubo–Greenwood formula, in r²SCAN without spin, by our plane-wave PAW DFT code, at 500 eV on a shifted 3×3×3 mesh. The formula's delta function is broadened to a half-width of 0.1 eV at 1/e of its height. The conductivity is averaged over the axes. The structure is VASP's relaxed one, with no thermal motion, so the temperature enters only by the Fermi function. Spin–orbit coupling, localisation beyond the cell, and a real sample's impurities, voids and surfaces are left out.", "known_error": "It narrowly missed our bar on 93 measured amorphous metals with under 40% of Mn, Fe and Co. It was about 10% low on average, and the root-mean-square error of the logarithm was 26% (32% among films), against 53% for one constant. By a split made afterwards, the 71 that are based on transition metals give 21% against 28%, with 83% of clearly different pairs in the right order, where our bar is 85%. All ten that measure over 300 µΩ cm came out at 0.4 to 0.7 of that. Only one of the 93 held nitrogen, and none was a boride or phosphide of an early transition metal.", "at_300_k_microohm_cm": 155.0, "at_other_broadenings_microohm_cm": {"0.05 eV": 161.0, "0.2 eV": 149.0, "0.4 eV": 146.0}, "notes_on_the_results": {"cautions": ["Among the checked alloys that were calculated at 100 to 200 µΩ cm, one constant did as well as this method (22%), so a small difference from another such alloy may not be real."]}}, "density_of_states": {"method": "Our sums over the same levels, in r²SCAN without spin, by our plane-wave PAW DFT code, each broadened by exp(−x²/s²) with s = 0.15 eV, and counting both spins.", "known_error": "It wasn't checked against measurements. A measured Sommerfeld coefficient is larger than the bare one, by the electrons' coupling to vibrations and spins.", "at_the_fermi_level_per_ev_and_atom": 1.0}, "run_times": ["r²SCAN ground state and Kubo–Greenwood sums in our DFT code (100 atoms): 415 s on 16 vCPUs (AMD EPYC)."]}